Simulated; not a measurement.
{"formula": "Y8Sb3Te4S", "space_group": "R-3m", "property": "plasma frequency and Fermi velocity", "method": {"name": "r²SCAN+rVV10", "program": "The DFT code and BoltzTraP2 26.3.1", "known_error": "In our tests on 28 metals, its plasma frequencies missed the measured ones by 13% in the median and were mostly too high, most of all in the magnets Fe and FeSn, at 1.7 and 2.6 times the measured."}, "notes": ["BoltzTraP2 interpolated the bands from 7106 irreducible k-points. The sums over the Fermi surface are at 300 K, without spin–orbit coupling. The plasma frequency is Drude's, unscreened. All electrons are taken to have one mean free path λ, which isn't calculated. Correlations that make electrons heavier are left out."], "structure": {"cell": {"a": 8.574, "c": 21.308}, "sites": [["Y", "6c", 0, 0, 0.2461], ["Y", "18h", 0.1573, 0.8427, 0.5752], ["Sb", "9d", 0.5, 0, 0.5], ["Te", "3a", 0, 0, 0], ["Te", "9e", 0.5, 0, 0], ["S", "3b", 0, 0, 0.5]], "relaxed_in": "r²SCAN+rVV10", "starting_structure": "a calculated one from the Alexandria database"}, "values": {"plasma_frequency_eV": 3.01, "rms_fermi_velocity_1e5_m_per_s": 5.02, "resistivity_times_mean_free_path_1e-16_ohm_m2": 29.1, "lowest_plasma_frequency_eV": 2.84, "highest_plasma_frequency_eV": 3.09, "resistivity_times_mean_free_path_along_best_axis_1e-16_ohm_m2": 27.6, "resistivity_times_mean_free_path_along_worst_axis_1e-16_ohm_m2": 32.7}, "ground_state": {"method": "r²SCAN+rVV10", "program": "dft", "energy_above_hull_meV_per_atom": 36, "magnetic_order": "none"}, "notes_on_the_results": {"notes": ["The plasma frequency is 3.09 eV in the ab plane and 2.84 along c, with a root mean square of 3.01. On their own k-mesh, these sums have 0.39 states per eV and atom at the Fermi level.", "The resistivity times λ is 27.6 × 10⁻¹⁶ Ω m² in the ab plane and 32.7 along c, with a harmonic mean of 29.1."]}, "run_times": {"this_property": ["r²SCAN+rVV10 single point with band energies, 18 runs (16 atoms, 5×5×5 k-mesh): from 7 s (bands at 32 k-points) to 2.5 min (bands at 1,421 k-points) on 16 vCPUs, summing to 19 min.", "BoltzTraP2, band interpolation and Boltzmann transport, 6 runs (16 atoms, 6 bands): from 3 s (32 irreducible k-points) to 34 s (2,496 irreducible k-points) on 4 vCPUs (Intel Xeon), summing to 53 s.", "BoltzTraP2, band interpolation and Boltzmann transport (16 atoms, 6 bands, 7,106 irreducible k-points): 4.2 min on 32 vCPUs (AMD EPYC).", "Together these used 7.4 vCPU-hours."]}}